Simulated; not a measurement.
{"title": "On fluorinated wurtzite ZnO(10-10), with 11.9 F per nm², one Zn atom takes 2 OiPr in exchange for the surface's halide", "sort": "ligand exchange", "process": "A model of a step in thermal atomic layer etching. Materials and reagents are varied systematically, so this pair needn't be a known or workable etch.", "surface": "fluorinated wurtzite ZnO(10-10), with 11.9 F per nm². The reacting atom is one of the top Zn atoms, chosen for its bonds to F. It starts with 4 F and 1 O as neighbours, of which no F is terminal.", "notation": "Each energy is that of its equation's right side less the left, so it's negative where energy is released. What isn't in square brackets is a gas. OiPr is isopropoxide.", "series": [{"series": "On fluorides and fluorinated surfaces, a metal atom takes 2 OiPr in exchange for the surface's halide", "what_changes": "the surface", "here": "fluorinated wurtzite ZnO(10-10), with 11.9 F per nm²"}, {"series": "On fluorinated wurtzite ZnO(10-10), with 11.9 F per nm², one Zn atom takes 2 of an anionic ligand in exchange for the surface's halide", "what_changes": "the ligand", "here": "OiPr"}, {"series": "On fluorinated wurtzite ZnO(10-10), with 11.9 F per nm², one Zn atom takes one OiPr after another", "what_changes": "their number", "here": 2}, {"series": "On fluorides and fluorinated surfaces, a metal atom takes as many OiPr as its valence", "what_changes": "the surface", "here": "fluorinated wurtzite ZnO(10-10), with 11.9 F per nm²"}], "method": {"slab": "The slab was cut from the bulk crystal, with 4 bilayers, of which the lowest 2 are held. Some of the top layer's O were each exchanged for two F, at places that were sought with the learned potential PET-MAD and ranked in r²SCAN+rVV10. That layer is an oxyfluoride, with about a quarter of the F below the surface. Its back has the same ending, which is held too. For this record DFT relaxed all but the 72 held atoms of the slab's 144 (Zn₆₄O₄₈F₃₂), in a periodic cell of 12.23 by 12.23 Å at 116° (1.34 nm²) that is 32.5 Å high.", "dft": "Plane-wave PAW DFT in our DFT code, with a cutoff of 570 eV (around which the plane waves fade out), the Γ point alone, Gaussian smearing of 0.02 eV and a dipole correction. Each gas is one molecule in a box, at the same cutoff. Structures were converged on r²SCAN+rVV10's own forces, to 0.03 eV/Å unless a doubt says otherwise, by our optimiser, in which a learned potential only chooses the next point. Each energy is then a single point with a search for lower electronic states, magnetic ones included. The values in HSE06-D3(BJ), rev-vdW-DF2, RPBE and ωB97M-V are such single points on r²SCAN+rVV10's structures, and not those methods' own minima or saddles. RPBE has no dispersion term, so can put a state that dispersion binds, as it does a large adsorbed molecule, far too high.", "search": "Each changed surface was searched with the potential PET-MAD-S 1.6, learned from r²SCAN without spin, with D3(BJ) added, in 144 to 624 relaxations from random starts, short hot dynamics, ligands placed anew and hops of anions. Only forms in which every ligand is whole and bonded to the reacting atom, and no other metal atom has moved by over 1.6 Å, were counted. Those counts include a deeper search, from new starts and with more moves of anions, for the surface with 2 OiPr on its Zn atom and 2 F fewer and the surface without its Zn atom and 2 F. The vacancy was also searched without the limit on moves, which gained 0.1 eV at most. Molecules' shapes and spins were searched with the learned potential OrbMol-v2. DFT relaxed the lowest one or few of each, and its own lowest is given. A lower form may exist."}, "known_errors": ["This sort missed our check against the temperatures at which chlorosilanes and TiCl₄ begin to etch fluoride powders, which tests only an order. Over 17 cases, the energy of an atom's whole removal from one flat face in r²SCAN+rVV10 put 28 of 38 like pairs (74%) in the measured order, where the mark was 75% and chance gives 50%. Those cases rest on seven slabs, and no other ligand or sort of surface was tested.", "A search with twice the effort and another seed led DFT to a form of one of the changed surfaces over 0.1 eV lower in 11 of 46 repeated cases (by up to 1.33 eV). Those repeats were made without any deeper search. On halides, slabs with 1.5 to 2.1 times the atoms changed 12 cases' energies by 0.076 eV on average (2.1% of their mean size), and by at most 0.22. VASP, on the same structures and where it found the same total moments, changed 26 cases' energies by 0.035 eV on average (1.3% of their mean size), and by at most 0.18. A finer k-mesh changed 24 cases' energies by 0.007 eV on average (0.2% of their mean size), and by at most 0.08.", "With two or more ligands on the atom, one search alone can miss a far lower form. ", "Molecules and crystals passed our check of the changes between like cases, against measured or tabulated enthalpies, which include the vibrations that these energies lack. r²SCAN+rVV10's mean errors, with their shares of the enthalpies' mean size, were 0.17 eV (5%) for 19 sublimations of halides, 0.10 eV (9%) for 13 gaseous dimers and adducts, 0.31 eV (33%) for 9 gas reactions that each exchange two to four F for Cl (half of it from InF₃ alone) and 0.33 eV (35%) for 4 reactions that form gaseous acetylacetonates. In the first two groups its values mostly lie above the enthalpies. On r²SCAN+rVV10's structures the four shares were 4, 8, 50 and 52% in HSE06-D3(BJ); 11, 10, 39 and 46% in rev-vdW-DF2; 43, 42, 41 and 53% in RPBE; 4, 5, 35 and 24% in ωB97M-V.", "Energies are electronic ones, extrapolated to no smearing, with no zero-point, thermal or entropy terms and no spin–orbit coupling. They hold for this slab and coverage, and the slab's size wasn't varied for this case.", "These are differences between minima. No barrier was calculated, nor any decomposition of the ligands, and each gas is the one written molecule, though some would condense or form larger ones."], "values": [{"quantity": "energy to take up the last ligand from its acid", "definition": "[the surface with 1 OiPr on its Zn atom and 1 F fewer] + iPrOH → [the surface with 2 OiPr on its Zn atom and 2 F fewer] + HF", "eV": {"r²SCAN+rVV10": 0.0, "HSE06-D3(BJ)": -0.03, "rev-vdW-DF2": 0.01, "RPBE": 0.65, "ωB97M-V": -0.04}, "agreement": "The 4 methods with dispersion lie on both sides of zero, and span 0.05 eV."}, {"quantity": "energy for the atom to leave with its ligands", "definition": "[the surface with 2 OiPr on its Zn atom and 2 F fewer] → [the surface without its Zn atom and 2 F] + Zn(OiPr)₂", "eV": {"r²SCAN+rVV10": 3.66, "HSE06-D3(BJ)": 3.54, "rev-vdW-DF2": 3.08, "RPBE": 1.27, "ωB97M-V": 3.71}, "agreement": "The 4 methods with dispersion agree on the sign, and span 0.63 eV, or 17% of r²SCAN+rVV10's value. RPBE, without dispersion, has the same sign as r²SCAN+rVV10."}, {"quantity": "energy for the atom to leave as its plain halide", "definition": "[the starting surface] → [the surface without its Zn atom and 2 F] + ZnF₂", "eV": {"r²SCAN+rVV10": 2.76, "HSE06-D3(BJ)": 2.6, "rev-vdW-DF2": 2.21, "RPBE": 1.41, "ωB97M-V": 2.68}, "agreement": "The 4 methods with dispersion agree on the sign, and span 0.55 eV, or 20% of r²SCAN+rVV10's value. RPBE, without dispersion, has the same sign as r²SCAN+rVV10."}, {"quantity": "energy of the whole removal from this site", "definition": "[the starting surface] + 2 iPrOH → [the surface without its Zn atom and 2 F] + Zn(OiPr)₂ + 2 HF", "eV": {"r²SCAN+rVV10": 3.36, "HSE06-D3(BJ)": 3.21, "rev-vdW-DF2": 2.8, "RPBE": 2.24, "ωB97M-V": 3.35}, "agreement": "The 4 methods with dispersion agree on the sign, and span 0.56 eV, or 17% of r²SCAN+rVV10's value. RPBE, without dispersion, has the same sign as r²SCAN+rVV10."}], "notes": ["Around the vacancy, 1 of the surface's own O has changed site. That state's energy includes this, on which the methods can differ much."], "states": {"about": "All of these are r²SCAN+rVV10's, unless a key names another method. An atom's number is its place in the cell, and a bonded neighbour is any atom within about 1.3 times the sum of the covalent radii. A slab's gap and edges are those of the whole thin slab at its k-points, surface states and underside included, so they aren't the material's own. Where a molecule has no bound empty level, its LUMO is a state of its box. The dipole is the whole cell's, and is positive where its positive end is on top. Numbers differ from state to state. Positions are those of the reacting atom, its ligands and their bonded neighbours, or of the atoms around a vacancy, with the vacuum along +z.", "each": [{"state": "the starting surface", "formula": "Zn₆₄O₄₈F₃₂", "bonded_neighbours_Å": {"Zn131": "F139 1.92, F144 1.94, F122 2.08, F107 2.23, O117 2.01"}, "bonds_that_tie_it_to_the_surface_Å": {"Zn131": [1.92, 1.94, 2.01, 2.08, 2.23]}, "bader_charges_e": {"Zn131": 1.46}, "gap_eV": {"r²SCAN+rVV10": 1.79, "HSE06-D3(BJ)": 3.08}, "band_edges_from_the_vacuum_eV": {"r²SCAN+rVV10": {"highest_filled": -7.93, "lowest_empty": -6.14}, "HSE06-D3(BJ)": {"highest_filled": -8.88, "lowest_empty": -5.8}}, "dipole_e_Å": -0.04, "positions_Å": "F107 -1.09 4.79 15.83; O117 0.61 7.13 16.27; F122 1.87 4.48 16.88; Zn131 0.19 5.58 17.47; F139 -0.90 4.21 18.26; F144 0.99 6.71 18.82"}, {"state": "the surface with 1 OiPr on its Zn atom and 1 F fewer", "formula": "Zn₆₄C₃H₇O₄₉F₃₁", "other_starts_relaxed_by_dft_lie_higher_by_eV": [0.0, 0.03, 0.15], "bonded_neighbours_Å": {"Zn130": "O144 1.94, O116 2.02, F143 1.96, F121 2.11, F138 2.29"}, "bonds_that_tie_it_to_the_surface_Å": {"Zn130": [1.96, 2.02, 2.11, 2.29]}, "ligands'_bonds_to_metal_atoms_Å": ["OiPr: O144–Zn130 1.94, O144–Zn135 1.97"], "rise_from_its_starting_place_Å": 0.05, "bader_charges_e": {"Zn130": 1.4, "O144": -1.17, "sum over the ligands": -0.57}, "gap_eV": {"r²SCAN+rVV10": 1.77, "HSE06-D3(BJ)": 3.02}, "dipole_e_Å": 0.38}, {"state": "the surface with 2 OiPr on its Zn atom and 2 F fewer", "formula": "Zn₆₄C₆H₁₄O₅₀F₃₀", "other_starts_relaxed_by_dft_lie_higher_by_eV": [0.0, 0.05, 0.17], "bonded_neighbours_Å": {"Zn131": "O154 1.95, O143 1.95, O117 2.04, F122 2.12"}, "bonds_that_tie_it_to_the_surface_Å": {"Zn131": [2.04, 2.12]}, "ligands'_bonds_to_metal_atoms_Å": ["OiPr: O143–Zn131 1.95, O143–Zn133 1.93", "OiPr: O154–Zn131 1.95, O154–Zn136 1.97"], "rise_from_its_starting_place_Å": 0.11, "bader_charges_e": {"Zn131": 1.38, "O143": -1.2, "O154": -1.17, "sum over the ligands": -1.2}, "gap_eV": {"r²SCAN+rVV10": 1.68, "HSE06-D3(BJ)": 2.86}, "band_edges_from_the_vacuum_eV": {"r²SCAN+rVV10": {"highest_filled": -6.79, "lowest_empty": -5.11}, "HSE06-D3(BJ)": {"highest_filled": -7.65, "lowest_empty": -4.79}}, "dipole_e_Å": 0.72, "positions_Å": "O117 0.61 7.12 16.30; F122 1.85 4.48 16.86; Zn131 0.19 5.58 17.58; Zn133 2.00 7.90 17.69; Zn136 -1.47 2.55 17.62; O143 1.07 6.71 18.90; C144 1.71 6.31 20.13; C145 2.30 7.53 20.79; C146 2.76 5.25 19.87; H147 0.93 5.89 20.77; H148 1.55 8.30 20.94; H149 3.11 7.95 20.18; H150 2.73 7.27 21.77; H151 3.55 5.65 19.23; H152 2.33 4.37 19.37; H153 3.22 4.91 20.80; O154 -1.16 4.38 18.29; C155 -1.44 4.56 19.71; C156 -0.68 3.53 20.52; C157 -2.94 4.49 19.95; H158 -1.09 5.56 19.96; H159 0.38 3.55 20.28; H160 -1.06 2.52 20.32; H161 -0.80 3.71 21.59; H162 -3.33 3.52 19.64; H163 -3.46 5.27 19.40; H164 -3.15 4.62 21.01"}, {"state": "iPrOH", "formula": "C₃H₈O", "bonded_neighbours_Å": {"H1": "O2 0.96"}, "bader_charges_e": {"H1": 0.55, "O2": -1.11}}, {"state": "HF", "formula": "HF", "bonded_neighbours_Å": {"H1": "F2 0.92"}, "bader_charges_e": {"H1": 0.72, "F2": -0.72}}, {"state": "the surface without its Zn atom and 2 F", "formula": "Zn₆₃O₄₈F₃₀", "other_starts_relaxed_by_dft_lie_higher_by_eV": [0.12, 0.54, 0.57], "bonded_neighbours_Å": {"F141": "Zn113 2.04, Zn101 2.05, Zn132 2.16", "F122": "Zn110 1.92, Zn115 1.98", "Zn113": "O126 1.84, O97 1.94, F124 1.99, F141 2.04", "Zn112": "O127 1.84, O95 1.94, F124 1.99, F106 2.04", "Zn101": "O99 1.93, O79 1.94, O76 1.96, F141 2.05", "Zn135": "O128 1.86, O120 1.96, F139 1.93, F106 2.23", "Zn91": "O78 1.94, O96 1.94, O76 1.95, F106 2.04", "O117": "Zn90 1.93, Zn109 1.94, Zn132 1.97, Zn130 2.05"}, "gap_eV": {"r²SCAN+rVV10": 1.8, "HSE06-D3(BJ)": 3.09}, "dipole_e_Å": 0.03, "positions_Å": "Zn91 -0.54 4.08 14.19; Zn101 1.22 6.85 14.25; Zn112 -2.98 5.39 16.13; Zn113 -1.09 8.41 16.19; O117 2.30 10.07 16.04; F122 2.46 4.15 17.10; Zn135 -1.55 2.36 17.23; F141 0.70 7.43 16.14"}, {"state": "Zn(OiPr)₂", "formula": "ZnC₆H₁₄O₂", "bonded_neighbours_Å": {"Zn1": "O2 1.76, O13 1.76"}, "bader_charges_e": {"Zn1": 1.18, "O2": -1.14, "O13": -1.14}, "homo_lumo_gap_eV": {"r²SCAN+rVV10": 4.92, "HSE06-D3(BJ)": 5.97}, "positions_Å": "Zn1 7.25 9.46 9.20; O2 8.05 7.93 9.52; C3 8.98 7.41 8.58; C4 8.33 7.20 7.22; C5 10.21 8.30 8.48; H6 9.28 6.44 8.98; H7 9.02 6.72 6.52; H8 8.03 8.16 6.79; H9 7.44 6.58 7.32; H10 9.93 9.28 8.06; H11 10.97 7.87 7.83; H12 10.64 8.47 9.47; O13 6.26 10.91 9.05; C14 6.84 12.11 8.56; C15 7.34 11.94 7.13; C16 7.95 12.60 9.48; H17 6.03 12.85 8.57; H18 8.17 11.22 7.11; H19 6.54 11.56 6.50; H20 7.70 12.88 6.72; H21 8.78 11.88 9.49; H22 8.35 13.56 9.16; H23 7.58 12.69 10.51"}, {"state": "ZnF₂", "formula": "ZnF₂", "bonded_neighbours_Å": {"Zn1": "F3 1.71, F2 1.71"}, "bader_charges_e": {"Zn1": 1.36, "F3": -0.68}}]}, "run_times": ["r²SCAN+rVV10 relaxation in our DFT code, with the learned potential PET-MAD choosing the steps, 16 runs (141 to 164 atoms): 41 to 212 s each on 16 vCPUs (AMD EPYC, Intel Xeon, Intel Xeon 6975P-C).", "r²SCAN+rVV10 single point in our DFT code, with a search for lower electronic states, 16 runs (141 to 164 atoms): 67 to 467 s each on 16 vCPUs (AMD EPYC, Intel Xeon, Intel Xeon 6975P-C).", "search for low forms with the learned potential PET-MAD and D3(BJ), 8 runs (141 to 164 atoms): 1,635 to 4,819 s each on 16 vCPUs (AMD EPYC).", "search for low forms with the learned potential PET-MAD and D3(BJ) (144 atoms): 1,918 s on 32 vCPUs (AMD EPYC).", "rev-vdW-DF2 single point in our DFT code, with a search for lower electronic states, 5 runs (141 to 164 atoms): 48 to 335 s each on 16 vCPUs (AMD EPYC, Intel Xeon, Intel Xeon 6975P-C).", "RPBE single point in our DFT code, with a search for lower electronic states, 5 runs (141 to 164 atoms): 33 to 164 s each on 16 vCPUs (AMD EPYC, AMD EPYC 9755, AMD EPYC 9R45).", "HSE06-D3(BJ) single point in our DFT code, with a search for lower electronic states (144 atoms): 15 s on one H200.", "ωB97M-V single point in our DFT code, with a search for lower electronic states (144 atoms): 29 s on one H200.", "HSE06-D3(BJ) single point in our DFT code, with a search for lower electronic states, 2 runs (154 to 164 atoms): 18 to 20 s each on one H100.", "ωB97M-V single point in our DFT code, with a search for lower electronic states, 2 runs (154 to 164 atoms): 38 to 44 s each on one H100.", "search for a molecule's low forms with the learned potential OrbMol-v2, 4 runs (2 to 23 atoms): 10 to 94 s each on 8 vCPUs (AMD EPYC, Intel Xeon).", "r²SCAN+rVV10 relaxation of a molecule in our DFT code, with the learned potential OrbMol-v2 choosing the steps, 4 runs (2 to 23 atoms): 12 to 70 s each on 16 vCPUs (AMD EPYC).", "r²SCAN+rVV10 single point of a molecule in our DFT code, with a search for lower electronic states, 3 runs (2 to 12 atoms): 30 to 40 s each on 8 vCPUs (AMD EPYC).", "rev-vdW-DF2 single point of a molecule in our DFT code, with a search for lower electronic states, 3 runs (2 to 12 atoms): 16 to 24 s each on 8 vCPUs (AMD EPYC).", "RPBE single point of a molecule in our DFT code, with a search for lower electronic states, 3 runs (2 to 12 atoms): 9 to 14 s each on 8 vCPUs (AMD EPYC).", "HSE06-D3(BJ) single point of a molecule in our DFT code, with a search for lower electronic states, 3 runs (2 to 12 atoms): 19 to 32 s each on 8 vCPUs (AMD EPYC).", "a run of our DFT code that needed more memory (12 atoms): 41 s on 8 vCPUs (AMD EPYC).", "ωB97M-V single point of a molecule in our DFT code, with a search for lower electronic states (12 atoms): 16 s on one H200.", "ωB97M-V single point of a molecule in our DFT code, with a search for lower electronic states, 2 runs (2 to 3 atoms): 60 to 66 s each on 8 vCPUs (AMD EPYC).", "HSE06-D3(BJ) single point in our DFT code, with a search for lower electronic states, 2 runs (141 atoms): 345 to 509 s each on 16 vCPUs (AMD EPYC, Intel Xeon).", "ωB97M-V single point in our DFT code, with a search for lower electronic states, 2 runs (141 atoms): 937 to 1,202 s each on 16 vCPUs (AMD EPYC).", "r²SCAN+rVV10 single point of a molecule in our DFT code, with a search for lower electronic states (23 atoms): 40 s on 16 vCPUs (AMD EPYC).", "rev-vdW-DF2 single point of a molecule in our DFT code, with a search for lower electronic states (23 atoms): 82 s on 16 vCPUs (Intel Xeon).", "RPBE single point of a molecule in our DFT code, with a search for lower electronic states (23 atoms): 33 s on 16 vCPUs (Intel Xeon).", "HSE06-D3(BJ) single point of a molecule in our DFT code, with a search for lower electronic states (23 atoms): 49 s on 16 vCPUs (AMD EPYC).", "ωB97M-V single point of a molecule in our DFT code, with a search for lower electronic states (23 atoms): 152 s on 16 vCPUs (Intel Xeon)."]}